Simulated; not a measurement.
{"formula": "La4Si2O7Se3", "space_group": "I4_1/amd", "property": "infrared spectrum", "method": {"name": "r²SCAN, from the harmonic vibrations at Γ and the Born charges", "program": "dft", "known_error": "In our tests of r²SCAN on 200 measured infrared and Raman lines of 41 crystals, half of the frequencies were within 1.6% and nine in ten within 7%, soft ones worst, but no intensity was compared with a measurement."}, "notes": ["By symmetry, the optical modes are 12A1g + 15B1g + 9B2g + 25Eg, seen in Raman spectra alone; 15A2u + 24Eu, seen in infrared spectra alone; and 8A1u + 10A2g + 9B1u + 13B2u, seen in neither.", "Only a few kinds of bond are examined in naming a mode's motion, so it may also stretch others.", "The lines are at their harmonic, transverse frequencies. Stability away from Γ wasn't calculated. Intensities are areas, averaged over directions and for a mole of the formula as it's written. A relative one has the largest as 100, and is null where symmetry forbids the line. Brackets give the direction of the field that is absorbed. Only the main shares of the kinetic energy are given.", "The remaining notes are on the crystal's structure and ground state.", "The gap in r²SCAN is typically 20 to 30% too narrow, by our tests."], "values": {"infrared_active_lines": 39, "strongest_line_cm-1": 937, "its_intensity_km_per_mol": 2767, "total_intensity_km_per_mol": 12328, "highest_polar_longitudinal_frequency_cm-1": 999, "lines": [{"frequency_cm-1": 36, "symmetry": "Eg", "relative_intensity": null, "raman_active": true, "kinetic_energy": "La 55%, Se 29%, O 16%"}, {"frequency_cm-1": 46, "symmetry": "A2g", "relative_intensity": null, "raman_active": false, "kinetic_energy": "Se 68%, La 28%"}, {"frequency_cm-1": 56, "symmetry": "A2u (∥ c)", "relative_intensity": 0, "raman_active": false, "kinetic_energy": "Se 87%"}, {"frequency_cm-1": 64, "symmetry": "Eu (⊥ c)", "relative_intensity": 0, "raman_active": false, "kinetic_energy": "La 56%, Se 40%"}, {"frequency_cm-1": 73, "symmetry": "Eg", "relative_intensity": null, "raman_active": true, "kinetic_energy": "La 58%, Se 35%"}, {"frequency_cm-1": 73, "symmetry": "B1g", "relative_intensity": null, "raman_active": true, "kinetic_energy": "Se 70%, La 29%"}, {"frequency_cm-1": 74, "symmetry": "B2u", "relative_intensity": null, "raman_active": false, "kinetic_energy": "Se 62%, La 32%"}, {"frequency_cm-1": 79, "symmetry": "Eu (⊥ c)", "relative_intensity": 9, "raman_active": false, "kinetic_energy": "La 63%, Se 33%"}, {"frequency_cm-1": 80, "symmetry": "B2g", "relative_intensity": null, "raman_active": true, "kinetic_energy": "Se 75%, La 22%"}, {"frequency_cm-1": 83, "symmetry": "A1u", "relative_intensity": null, "raman_active": false, "kinetic_energy": "La 73%, Se 24%"}, {"frequency_cm-1": 84, "symmetry": "Eg", "relative_intensity": null, "raman_active": true, "kinetic_energy": "La 54%, Se 41%"}, {"frequency_cm-1": 86, "symmetry": "B1g", "relative_intensity": null, "raman_active": true, "kinetic_energy": "Se 94%"}, {"frequency_cm-1": 86, "symmetry": "A2u (∥ c)", "relative_intensity": 0, "raman_active": false, "kinetic_energy": "Se 58%, La 41%"}, {"frequency_cm-1": 88, "symmetry": "A2g", "relative_intensity": null, "raman_active": false, "kinetic_energy": "La 89%"}, {"frequency_cm-1": 89, "symmetry": "A1g", "relative_intensity": null, "raman_active": true, "kinetic_energy": "La 80%"}, {"frequency_cm-1": 90, "symmetry": "B1u", "relative_intensity": null, "raman_active": false, "kinetic_energy": "La 95%"}, {"frequency_cm-1": 90, "symmetry": "A2u (∥ c)", "relative_intensity": 5, "raman_active": false, "kinetic_energy": "Se 84%"}, {"frequency_cm-1": 92, "symmetry": "B1g", "relative_intensity": null, "raman_active": true, "kinetic_energy": "La 65%, Se 34%"}, {"frequency_cm-1": 95, "symmetry": "B2g", "relative_intensity": null, "raman_active": true, "kinetic_energy": "La 83%"}, {"frequency_cm-1": 95, "symmetry": "Eu (⊥ c)", "relative_intensity": 5, "raman_active": false, "kinetic_energy": "La 65%, Se 27%"}, {"frequency_cm-1": 98, "symmetry": "B1u", "relative_intensity": null, "raman_active": false, "kinetic_energy": "La 84%"}, {"frequency_cm-1": 98, "symmetry": "A2g", "relative_intensity": null, "raman_active": false, "kinetic_energy": "La 75%, Se 24%"}, {"frequency_cm-1": 98, "symmetry": "Eg", "relative_intensity": null, "raman_active": true, "kinetic_energy": "La 66%, Se 31%"}, {"frequency_cm-1": 99, "symmetry": "A2u (∥ c)", "relative_intensity": 0, "raman_active": false, "kinetic_energy": "Se 50%, La 48%"}, {"frequency_cm-1": 101, "symmetry": "B1g", "relative_intensity": null, "raman_active": true, "kinetic_energy": "La 94%"}, {"frequency_cm-1": 105, "symmetry": "Eg", "relative_intensity": null, "raman_active": true, "kinetic_energy": "O 46%, La 39%"}, {"frequency_cm-1": 107, "symmetry": "A2u (∥ c)", "relative_intensity": 0, "raman_active": false, "kinetic_energy": "La 94%"}, {"frequency_cm-1": 109, "symmetry": "Eu (⊥ c)", "relative_intensity": 0, "raman_active": false, "kinetic_energy": "La 81%, Se 15%"}, {"frequency_cm-1": 112, "symmetry": "B2u", "relative_intensity": null, "raman_active": false, "kinetic_energy": "La 73%, Se 22%"}, {"frequency_cm-1": 118, "symmetry": "Eu (⊥ c)", "relative_intensity": 0, "raman_active": false, "kinetic_energy": "La 71%, Se 21%"}, {"frequency_cm-1": 119, "symmetry": "A2g", "relative_intensity": null, "raman_active": false, "kinetic_energy": "La 62%, Se 36%"}, {"frequency_cm-1": 120, "symmetry": "Eg", "relative_intensity": null, "raman_active": true, "kinetic_energy": "La 76%, O 17%"}, {"frequency_cm-1": 122, "symmetry": "B2g", "relative_intensity": null, "raman_active": true, "kinetic_energy": "La 69%, Se 30%"}, {"frequency_cm-1": 131, "symmetry": "B1u", "relative_intensity": null, "raman_active": false, "kinetic_energy": "La 56%, Se 42%"}, {"frequency_cm-1": 132, "symmetry": "A1g", "relative_intensity": null, "raman_active": true, "kinetic_energy": "La 90%"}, {"frequency_cm-1": 135, "symmetry": "Eu (⊥ c)", "relative_intensity": 4, "raman_active": false, "kinetic_energy": "La 52%, Se 30%"}, {"frequency_cm-1": 136, "symmetry": "B2u", "relative_intensity": null, "raman_active": false, "kinetic_energy": "La 55%, Se 30%"}, {"frequency_cm-1": 137, "symmetry": "Eg", "relative_intensity": null, "raman_active": true, "kinetic_energy": "La 56%, Se 26%"}, {"frequency_cm-1": 140, "symmetry": "Eu (⊥ c)", "relative_intensity": 4, "raman_active": false, "kinetic_energy": "Se 42%, O 40%"}, {"frequency_cm-1": 144, "symmetry": "Eg", "relative_intensity": null, "raman_active": true, "kinetic_energy": "La 71%, Se 23%"}, {"frequency_cm-1": 145, "symmetry": "B2u", "relative_intensity": null, "raman_active": false, "kinetic_energy": "La 61%, O 18%"}, {"frequency_cm-1": 151, "symmetry": "Eu (⊥ c)", "relative_intensity": 2, "raman_active": false, "kinetic_energy": "Se 83%"}, {"frequency_cm-1": 151, "symmetry": "A1u", "relative_intensity": null, "raman_active": false, "kinetic_energy": "La 88%"}, {"frequency_cm-1": 152, "symmetry": "Eg", "relative_intensity": null, "raman_active": true, "kinetic_energy": "Se 73%, La 23%"}, {"frequency_cm-1": 153, "symmetry": "A1g", "relative_intensity": null, "raman_active": true, "kinetic_energy": "La 71%, Se 20%"}, {"frequency_cm-1": 155, "symmetry": "B2g", "relative_intensity": null, "raman_active": true, "kinetic_energy": "Se 67%, La 20%"}, {"frequency_cm-1": 157, "symmetry": "A2u (∥ c)", "relative_intensity": 27, "raman_active": false, "kinetic_energy": "Se 54%, La 29%"}, {"frequency_cm-1": 158, "symmetry": "A2g", "relative_intensity": null, "raman_active": false, "kinetic_energy": "Se 55%, La 37%"}, {"frequency_cm-1": 161, "symmetry": "Eg", "relative_intensity": null, "raman_active": true, "kinetic_energy": "Se 72%, La 23%"}, {"frequency_cm-1": 163, "symmetry": "B1u", "relative_intensity": null, "raman_active": false, "kinetic_energy": "La 51%, Se 47%"}, {"frequency_cm-1": 165, "symmetry": "Eu (⊥ c)", "relative_intensity": 27, "raman_active": false, "kinetic_energy": "Se 51%, La 29%, O 17%"}, {"frequency_cm-1": 165, "symmetry": "A1u", "relative_intensity": null, "raman_active": false, "kinetic_energy": "Se 62%, La 36%"}, {"frequency_cm-1": 165, "symmetry": "B1g", "relative_intensity": null, "raman_active": true, "kinetic_energy": "La 81%"}, {"frequency_cm-1": 166, "symmetry": "A2u (∥ c)", "relative_intensity": 0, "raman_active": false, "kinetic_energy": "La 47%, O 29%, Se 16%"}, {"frequency_cm-1": 167, "symmetry": "B2u", "relative_intensity": null, "raman_active": false, "kinetic_energy": "La 62%, Se 23%"}, {"frequency_cm-1": 169, "symmetry": "Eg", "relative_intensity": null, "raman_active": true, "kinetic_energy": "Se 66%, La 23%"}, {"frequency_cm-1": 171, "symmetry": "Eu (⊥ c)", "relative_intensity": 2, "raman_active": false, "kinetic_energy": "Se 57%, O 23%, La 16%"}, {"frequency_cm-1": 171, "symmetry": "B1g", "relative_intensity": null, "raman_active": true, "kinetic_energy": "La 58%, Se 31%"}, {"frequency_cm-1": 175, "symmetry": "B1g", "relative_intensity": null, "raman_active": true, "kinetic_energy": "Se 32%, La 28%, O 25%"}, {"frequency_cm-1": 177, "symmetry": "A1g", "relative_intensity": null, "raman_active": true, "kinetic_energy": "Se 39%, La 29%, O 21%"}, {"frequency_cm-1": 178, "symmetry": "Eu (⊥ c)", "relative_intensity": 14, "raman_active": false, "kinetic_energy": "Se 37%, O 34%, Si 17%"}, {"frequency_cm-1": 183, "symmetry": "B2u", "relative_intensity": null, "raman_active": false, "kinetic_energy": "Se 48%, O 27%"}, {"frequency_cm-1": 186, "symmetry": "A2u (∥ c)", "relative_intensity": 3, "raman_active": false, "kinetic_energy": "La 39%, O 27%, Si 21%"}, {"frequency_cm-1": 188, "symmetry": "Eu (⊥ c)", "relative_intensity": 4, "raman_active": false, "kinetic_energy": "La 53%, O 26%, Se 17%"}, {"frequency_cm-1": 188, "symmetry": "Eg", "relative_intensity": null, "raman_active": true, "kinetic_energy": "Se 69%, La 27%"}, {"frequency_cm-1": 189, "symmetry": "B1g", "relative_intensity": null, "raman_active": true, "kinetic_energy": "La 39%, Se 25%, O 25%"}, {"frequency_cm-1": 204, "symmetry": "Eg", "relative_intensity": null, "raman_active": true, "kinetic_energy": "O 56%, Si 31%", "motion": "shifts Si₂O₇ groups"}, {"frequency_cm-1": 206, "symmetry": "A1g", "relative_intensity": null, "raman_active": true, "kinetic_energy": "O 30%, Se 26%, Si 24%"}, {"frequency_cm-1": 210, "symmetry": "Eg", "relative_intensity": null, "raman_active": true, "kinetic_energy": "O 64%, Si 22%", "motion": "stretches La–O"}, {"frequency_cm-1": 214, "symmetry": "A2g", "relative_intensity": null, "raman_active": false, "kinetic_energy": "O 74%", "motion": "turns Si₂O₇ groups"}, {"frequency_cm-1": 214, "symmetry": "B2g", "relative_intensity": null, "raman_active": true, "kinetic_energy": "O 71%", "motion": "turns Si₂O₇ groups"}, {"frequency_cm-1": 224, "symmetry": "Eu (⊥ c)", "relative_intensity": 7, "raman_active": false, "kinetic_energy": "O 59%, Si 21%", "motion": "turns Si₂O₇ groups"}, {"frequency_cm-1": 224, "symmetry": "A2u (∥ c)", "relative_intensity": 13, "raman_active": false, "kinetic_energy": "O 65%, La 20%", "motion": "stretches La–O"}, {"frequency_cm-1": 242, "symmetry": "A1g", "relative_intensity": null, "raman_active": true, "kinetic_energy": "O 83%", "motion": "bends Si₂O₇ groups"}, {"frequency_cm-1": 246, "symmetry": "Eg", "relative_intensity": null, "raman_active": true, "kinetic_energy": "O 64%, Si 24%", "motion": "stretches La–O"}, {"frequency_cm-1": 247, "symmetry": "B2u", "relative_intensity": null, "raman_active": false, "kinetic_energy": "O 78%, Si 17%", "motion": "bends Si₂O₇ groups"}, {"frequency_cm-1": 251, "symmetry": "B1u", "relative_intensity": null, "raman_active": false, "kinetic_energy": "O 72%", "motion": "turns Si₂O₇ groups"}, {"frequency_cm-1": 252, "symmetry": "A1u", "relative_intensity": null, "raman_active": false, "kinetic_energy": "O 82%, Si 15%", "motion": "bends Si₂O₇ groups"}, {"frequency_cm-1": 254, "symmetry": "B1g", "relative_intensity": null, "raman_active": true, "kinetic_energy": "O 84%", "motion": "bends Si₂O₇ groups"}, {"frequency_cm-1": 257, "symmetry": "B1u", "relative_intensity": null, "raman_active": false, "kinetic_energy": "O 96%", "motion": "bends Si₂O₇ groups"}, {"frequency_cm-1": 258, "symmetry": "A2g", "relative_intensity": null, "raman_active": false, "kinetic_energy": "O 98%", "motion": "bends Si₂O₇ groups"}, {"frequency_cm-1": 264, "symmetry": "Eu (⊥ c)", "relative_intensity": 0, "raman_active": false, "kinetic_energy": "O 95%", "motion": "turns Si₂O₇ groups"}, {"frequency_cm-1": 265, "symmetry": "B2g", "relative_intensity": null, "raman_active": true, "kinetic_energy": "O 98%", "motion": "bends Si₂O₇ groups"}, {"frequency_cm-1": 268, "symmetry": "Eg", "relative_intensity": null, "raman_active": true, "kinetic_energy": "O 91%", "motion": "turns Si₂O₇ groups"}, {"frequency_cm-1": 270, "symmetry": "A1u", "relative_intensity": null, "raman_active": false, "kinetic_energy": "O 92%", "motion": "turns Si₂O₇ groups"}, {"frequency_cm-1": 274, "symmetry": "Eu (⊥ c)", "relative_intensity": 23, "raman_active": false, "kinetic_energy": "O 73%, Si 15%", "motion": "stretches La–O"}, {"frequency_cm-1": 309, "symmetry": "Eu (⊥ c)", "relative_intensity": 0, "raman_active": false, "kinetic_energy": "O 89%", "motion": "bends Si₂O₇ groups"}, {"frequency_cm-1": 316, "symmetry": "A2u (∥ c)", "relative_intensity": 0, "raman_active": false, "kinetic_energy": "O 93%", "motion": "bends Si₂O₇ groups"}, {"frequency_cm-1": 321, "symmetry": "Eg", "relative_intensity": null, "raman_active": true, "kinetic_energy": "O 94%", "motion": "bends Si₂O₇ groups"}, {"frequency_cm-1": 323, "symmetry": "B1g", "relative_intensity": null, "raman_active": true, "kinetic_energy": "O 94%", "motion": "bends Si₂O₇ groups"}, {"frequency_cm-1": 328, "symmetry": "A1g", "relative_intensity": null, "raman_active": true, "kinetic_energy": "O 94%", "motion": "bends Si₂O₇ groups"}, {"frequency_cm-1": 330, "symmetry": "A2g", "relative_intensity": null, "raman_active": false, "kinetic_energy": "O 84%", "motion": "bends Si₂O₇ groups"}, {"frequency_cm-1": 338, "symmetry": "B2g", "relative_intensity": null, "raman_active": true, "kinetic_energy": "O 81%, Si 18%", "motion": "bends Si₂O₇ groups"}, {"frequency_cm-1": 346, "symmetry": "B2u", "relative_intensity": null, "raman_active": false, "kinetic_energy": "O 85%", "motion": "bends Si₂O₇ groups"}, {"frequency_cm-1": 361, "symmetry": "B1u", "relative_intensity": null, "raman_active": false, "kinetic_energy": "O 91%", "motion": "bends Si₂O₇ groups"}, {"frequency_cm-1": 382, "symmetry": "A1u", "relative_intensity": null, "raman_active": false, "kinetic_energy": "O 83%, Si 16%", "motion": "bends Si₂O₇ groups"}, {"frequency_cm-1": 389, "symmetry": "A2u (∥ c)", "relative_intensity": 20, "raman_active": false, "kinetic_energy": "O 90%", "motion": "bends Si₂O₇ groups"}, {"frequency_cm-1": 398, "symmetry": "B2u", "relative_intensity": null, "raman_active": false, "kinetic_energy": "O 94%", "motion": "bends Si₂O₇ groups"}, {"frequency_cm-1": 414, "symmetry": "B1g", "relative_intensity": null, "raman_active": true, "kinetic_energy": "O 87%", "motion": "bends Si₂O₇ groups"}, {"frequency_cm-1": 422, "symmetry": "Eg", "relative_intensity": null, "raman_active": true, "kinetic_energy": "O 79%, Si 20%", "motion": "bends Si₂O₇ groups"}, {"frequency_cm-1": 423, "symmetry": "Eu (⊥ c)", "relative_intensity": 0, "raman_active": false, "kinetic_energy": "O 77%, Si 22%", "motion": "bends Si₂O₇ groups"}, {"frequency_cm-1": 426, "symmetry": "Eg", "relative_intensity": null, "raman_active": true, "kinetic_energy": "O 90%", "motion": "bends Si₂O₇ groups"}, {"frequency_cm-1": 438, "symmetry": "A1g", "relative_intensity": null, "raman_active": true, "kinetic_energy": "O 90%", "motion": "bends Si₂O₇ groups"}, {"frequency_cm-1": 439, "symmetry": "Eu (⊥ c)", "relative_intensity": 3, "raman_active": false, "kinetic_energy": "O 94%", "motion": "bends Si₂O₇ groups"}, {"frequency_cm-1": 479, "symmetry": "Eu (⊥ c)", "relative_intensity": 31, "raman_active": false, "kinetic_energy": "O 66%, Si 33%", "motion": "bends Si₂O₇ groups"}, {"frequency_cm-1": 484, "symmetry": "A2g", "relative_intensity": null, "raman_active": false, "kinetic_energy": "O 76%, Si 23%", "motion": "bends Si₂O₇ groups"}, {"frequency_cm-1": 495, "symmetry": "B1u", "relative_intensity": null, "raman_active": false, "kinetic_energy": "O 76%, Si 23%", "motion": "bends Si₂O₇ groups"}, {"frequency_cm-1": 503, "symmetry": "A2u (∥ c)", "relative_intensity": 3, "raman_active": false, "kinetic_energy": "O 80%, Si 19%", "motion": "bends Si₂O₇ groups"}, {"frequency_cm-1": 506, "symmetry": "B1g", "relative_intensity": null, "raman_active": true, "kinetic_energy": "O 83%, Si 16%", "motion": "bends Si₂O₇ groups"}, {"frequency_cm-1": 507, "symmetry": "B2g", "relative_intensity": null, "raman_active": true, "kinetic_energy": "O 79%, Si 20%", "motion": "bends Si₂O₇ groups"}, {"frequency_cm-1": 508, "symmetry": "Eg", "relative_intensity": null, "raman_active": true, "kinetic_energy": "O 71%, Si 28%", "motion": "bends Si₂O₇ groups"}, {"frequency_cm-1": 512, "symmetry": "A1u", "relative_intensity": null, "raman_active": false, "kinetic_energy": "O 85%", "motion": "bends Si₂O₇ groups"}, {"frequency_cm-1": 515, "symmetry": "Eu (⊥ c)", "relative_intensity": 16, "raman_active": false, "kinetic_energy": "O 76%, Si 22%", "motion": "bends Si₂O₇ groups"}, {"frequency_cm-1": 519, "symmetry": "A1g", "relative_intensity": null, "raman_active": true, "kinetic_energy": "O 82%, Si 18%", "motion": "bends Si₂O₇ groups"}, {"frequency_cm-1": 527, "symmetry": "B2u", "relative_intensity": null, "raman_active": false, "kinetic_energy": "O 86%", "motion": "bends Si₂O₇ groups"}, {"frequency_cm-1": 536, "symmetry": "Eg", "relative_intensity": null, "raman_active": true, "kinetic_energy": "O 77%, Si 21%", "motion": "bends Si₂O₇ groups"}, {"frequency_cm-1": 684, "symmetry": "A2u (∥ c)", "relative_intensity": 8, "raman_active": false, "kinetic_energy": "O 57%, Si 43%", "motion": "stretches Si–O symmetrically"}, {"frequency_cm-1": 685, "symmetry": "B2u", "relative_intensity": null, "raman_active": false, "kinetic_energy": "O 58%, Si 42%", "motion": "stretches Si–O symmetrically"}, {"frequency_cm-1": 694, "symmetry": "B1g", "relative_intensity": null, "raman_active": true, "kinetic_energy": "O 57%, Si 42%", "motion": "stretches Si–O symmetrically"}, {"frequency_cm-1": 702, "symmetry": "A1g", "relative_intensity": null, "raman_active": true, "kinetic_energy": "O 59%, Si 41%", "motion": "stretches Si–O symmetrically"}, {"frequency_cm-1": 817, "symmetry": "A2u (∥ c)", "relative_intensity": 63, "raman_active": false, "kinetic_energy": "O 59%, Si 41%", "motion": "stretches Si–O antisymmetrically"}, {"frequency_cm-1": 822, "symmetry": "Eu (⊥ c)", "relative_intensity": 26, "raman_active": false, "kinetic_energy": "O 70%, Si 30%", "motion": "stretches Si–O"}, {"frequency_cm-1": 823, "symmetry": "A1g", "relative_intensity": null, "raman_active": true, "kinetic_energy": "O 58%, Si 42%", "motion": "stretches Si–O antisymmetrically"}, {"frequency_cm-1": 823, "symmetry": "Eu (⊥ c)", "relative_intensity": 1, "raman_active": false, "kinetic_energy": "O 80%, Si 19%", "motion": "stretches Si–O"}, {"frequency_cm-1": 823, "symmetry": "Eg", "relative_intensity": null, "raman_active": true, "kinetic_energy": "O 81%, Si 19%", "motion": "stretches Si–O"}, {"frequency_cm-1": 828, "symmetry": "Eg", "relative_intensity": null, "raman_active": true, "kinetic_energy": "O 71%, Si 29%", "motion": "stretches Si–O"}, {"frequency_cm-1": 843, "symmetry": "B1g", "relative_intensity": null, "raman_active": true, "kinetic_energy": "O 60%, Si 40%", "motion": "stretches Si–O antisymmetrically"}, {"frequency_cm-1": 859, "symmetry": "B2u", "relative_intensity": null, "raman_active": false, "kinetic_energy": "O 60%, Si 40%", "motion": "stretches Si–O antisymmetrically"}, {"frequency_cm-1": 895, "symmetry": "A2u (∥ c)", "relative_intensity": 2, "raman_active": false, "kinetic_energy": "O 66%, Si 33%", "motion": "stretches Si–O symmetrically"}, {"frequency_cm-1": 896, "symmetry": "B1g", "relative_intensity": null, "raman_active": true, "kinetic_energy": "O 66%, Si 34%", "motion": "stretches Si–O symmetrically"}, {"frequency_cm-1": 897, "symmetry": "B2u", "relative_intensity": null, "raman_active": false, "kinetic_energy": "O 64%, Si 35%", "motion": "stretches Si–O symmetrically"}, {"frequency_cm-1": 899, "symmetry": "A1g", "relative_intensity": null, "raman_active": true, "kinetic_energy": "O 66%, Si 34%", "motion": "stretches Si–O symmetrically"}, {"frequency_cm-1": 912, "symmetry": "A2g", "relative_intensity": null, "raman_active": false, "kinetic_energy": "O 54%, Si 46%", "motion": "stretches Si–O antisymmetrically"}, {"frequency_cm-1": 915, "symmetry": "B2g", "relative_intensity": null, "raman_active": true, "kinetic_energy": "O 54%, Si 46%", "motion": "stretches Si–O antisymmetrically"}, {"frequency_cm-1": 921, "symmetry": "B1u", "relative_intensity": null, "raman_active": false, "kinetic_energy": "O 53%, Si 47%", "motion": "stretches Si–O antisymmetrically"}, {"frequency_cm-1": 922, "symmetry": "Eg", "relative_intensity": null, "raman_active": true, "kinetic_energy": "O 53%, Si 46%", "motion": "stretches Si–O antisymmetrically"}, {"frequency_cm-1": 937, "symmetry": "Eu (⊥ c)", "relative_intensity": 100, "raman_active": false, "kinetic_energy": "O 54%, Si 46%", "motion": "stretches Si–O antisymmetrically"}, {"frequency_cm-1": 939, "symmetry": "A1u", "relative_intensity": null, "raman_active": false, "kinetic_energy": "O 53%, Si 47%", "motion": "stretches Si–O antisymmetrically"}, {"frequency_cm-1": 988, "symmetry": "Eu (⊥ c)", "relative_intensity": 20, "raman_active": false, "kinetic_energy": "O 80%, Si 20%", "motion": "stretches Si–O antisymmetrically"}, {"frequency_cm-1": 992, "symmetry": "Eg", "relative_intensity": null, "raman_active": true, "kinetic_energy": "O 79%, Si 21%", "motion": "stretches Si–O antisymmetrically"}]}, "structure": {"origin_choice": 2, "cell": {"a": 12.307, "c": 14.75}, "sites": [["La", "16g", 0.1719, 0.4219, 0.875], ["La", "16h", 0, 0.0094, 0.3343], ["Si", "16h", 0, 0.1266, 0.0944], ["O", "8e", 0, 0.25, 0.1376], ["O", "16h", 0, 0.0274, 0.1698], ["O", "32i", 0.1155, 0.1098, 0.0421], ["Se", "4a", 0, 0.75, 0.125], ["Se", "4b", 0, 0.25, 0.375], ["Se", "16f", 0.3529, 0, 0]], "relaxed_in": "r²SCAN", "starting_structure": "a calculated one from the Materials Project"}, "ground_state": {"method": "r²SCAN", "program": "dft", "energy_above_hull_meV_per_atom": 0, "magnetic_order": "none"}, "notes_on_the_results": {"notes": ["The Born charges, as means over directions and each element's atoms, are 4.19 for La, 3.54 for Si, −2.37 for O and −2.42 for Se. A line's dipole needn't follow from the mean Born charges, since their principal values run from 2.80 to 4.09 for Si, from −2.99 to −1.45 for O and from −3.25 to −0.97 for Se."]}, "run_times": {"this_property": ["r²SCAN DFPT Γ-point phonons, permittivity and Born charges with their ground state (64 atoms, 16 k-points, further k-points of its own for the field's response): 5.2 min on 16 vCPUs (AMD EPYC)."]}}